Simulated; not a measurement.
{"formula": "RbLiSbCl6", "space_group": "P312", "property": "magnetic ground state among collinear orders", "method": {"name": "r²SCAN+rVV10", "program": "dft", "known_error": "On insulators without a U in our tests, it told rightly whether a magnet has a net moment or is an antiferromagnet in 124 of 135, missed measured ordered moments by 0.4 μB on average, and gave an order to 9 of 22 that really have none. Its competing phases and elements may have used any of our builds. Put on one zero, their energies agreed within 0.13 meV per atom in nine of ten, but about one magnetic run in fifty ended in another state."}, "notes": ["The moments are spins alone, and a site's is that within a sphere whose radius is about 0.4 of its atom's shortest bond.", "The values with spin–orbit coupling rest on a further run, with no atom moved and the spins started along c. All the others leave it out."], "caution": "Some of these results are doubtful; see the notes after them.", "structure": {"cell": {"a": 6.543, "c": 7.237}, "sites": [["Rb", "1a", 0, 0, 0], ["Li", "1d", "1/3", "2/3", 0.5], ["Sb", "1f", "2/3", "1/3", 0.5], ["Cl", "6l", 0.369, 0.0027, 0.7007]], "relaxed_in": "r²SCAN+rVV10", "starting_structure": "a calculated one from the Alexandria database"}, "values": {"magnetic_order": "antiferromagnetic", "kind_of_order_is_decided_in_this_method": false, "net_moment_μB_per_formula_unit": 0.0, "site_moments_μB": {"Sb": [0.19, -0.19], "Cl": [0.1, -0.1]}, "with_spin_orbit": {"sizes_of_spin_moments_μB": {"Sb": 0.19}}, "without_it_on_the_same_k_points": {"sizes_of_spin_moments_μB": {"Sb": 0.19}}, "list_of_orders": [{"order": "the ground state's order (spins opposed in none of the Sb–Sb pairs at 6.54 Å and all at 7.24 Å)", "energy_meV_per_magnetic_atom": -0.2}, {"order": "spins opposed in 2/3 of the Sb–Sb pairs at 6.54 Å and all at 7.24 Å", "energy_meV_per_magnetic_atom": -0.1}, {"order": "spins opposed in 2/3 of the Sb–Sb pairs at 6.54 Å and none at 7.24 Å", "energy_meV_per_magnetic_atom": 0.0}, {"order": "parallel spins", "energy_meV_per_magnetic_atom": 0}]}, "ground_state": {"method": "r²SCAN+rVV10", "program": "dft", "energy_above_hull_meV_per_atom": 79}, "notes_on_the_results": {"notes": ["By their coarse meshes of k-points, the list's energies can be several meV off.", "The magnetic order is undecided, since the lowest states are too close to rank with confidence. One of them has a net moment of 1.0 μB per formula unit, and the values are for another. Spins are parallel out to 4.17 Å, and opposed in all of the Cl–Cl pairs at 4.67 Å and in none of the Cl–Sb pairs at 4.72 Å. The spins form (001) layers 1.4 to 4.3 Å apart, three up and three down. With its spins parallel, the net moment is 1.00 μB per formula unit, which counts the spin outside the spheres too.", "This is the lowest state found from five collinear starts. The list's distances and energies, per Sb or Cl atom, are from rougher runs with fewer k-points, on the structure relaxed from parallel spins. With the full k-points, and relaxed only where that promised a gain, this state lies 0.2 meV per Sb or Cl atom below parallel spins. Relaxing this order promised next to no gain, so its structure is the one to which the parallel start relaxed. The gap depends on the order: in r²SCAN+rVV10 and on the same k-points, another state, with a net moment of 1.0 μB per formula unit, has a gap that is 0.13 eV narrower. The list leaves out the state without moments, which lies at +13.2.", "In r²SCAN+rVV10, a gap as narrow as this crystal's is often half the real one, or less.", "By the formula's charges, its Sb has a partly filled s shell, so in the real crystal those ions may split into two valences, and have no moments. In our tests the lowest forms of BaBiO₃, SrBiO₃ and BiO₂ had two Bi sites and no moments."]}}